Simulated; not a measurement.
{"formula": "RbAg(HF2)2", "space_group": "I222", "property": "refractive index and optical absorption", "method": {"name": "r²SCAN by independent particles, moved to HSE06's gap, without excitons, local fields, phonons or spin–orbit coupling", "program": "dft", "known_error": "In our tests on 54 crystals with direct gaps over 1.2 eV, it missed the refractive index measured below the gap by 3% on average, while Abbe numbers were about a quarter too high, and absorption near the edge was often only half the measured."}, "notes": ["The onsets rest on HSE06's gap, which is too narrow in such halides, and leave out excitons, which lower a real edge and so take back part of that error. In our tests on five, that gap lay from 1.5 eV under the measured edge of absorption to 0.3 above it.", "The remaining notes are on the crystal's structure and ground state.", "r²SCAN puts Cu's and Ag's filled d levels too high, so such a compound's gap is typically 1 to 2 eV too narrow, and can close."], "caution": "Some of these results are doubtful; see the notes after them.", "values": {"refractive_index_at_long_wavelengths": 1.46, "electronic_permittivity": 2.14, "refractive_index_at_589_nm": 1.47, "refractive_index_at_589_nm_by_polarisation": {"along a": 1.48, "along b": 1.47, "along c": 1.46}, "birefringence_at_long_wavelengths": 0.024, "birefringence_at_589_nm": 0.024, "abbe_number": 77, "onset_of_direct_absorption_at_1_per_μm_eV": 5.78, "onset_above_band_gap_eV": 1.06, "onset_of_direct_absorption_at_10_per_μm_eV": 8.24, "direct_absorption_at_589_nm_per_μm": 0, "efficiency_of_an_ideal_solar_cell_0.5_μm_thick_by_direct_absorption_percent": 0.0}, "structure": {"cell": {"a": 5.273, "b": 6.033, "c": 7.045}, "sites": [["Rb", "2a", 0, 0, 0], ["Ag", "2c", 0, 0, 0.5], ["H", "4j", 0, 0.5, 0.2008], ["F", "8k", 0.1665, 0.38, 0.7977]], "relaxed_in": "r²SCAN", "starting_structure": "a calculated one from the Alexandria database"}, "ground_state": {"method": "r²SCAN", "program": "dft", "energy_above_hull_meV_per_atom": 36, "magnetic_order": "none"}, "notes_on_the_results": {"notes": ["Every transition is moved up by 1.57 eV, which makes the least direct gap 4.97 eV, as in HSE06. The band gap in HSE06 is 4.72 eV, and without phonons nothing is absorbed between the two.", "The transition across r²SCAN's least direct gap, at Γ, is weak: its Kane energy 2|p|²/m is 0.02 eV, as a mean over polarisations (0.00 along a, 0.06 along b and 0.00 along c). The first transition at that point whose mean Kane energy is 1 eV or more lies 2.44 eV higher.", "Direct absorption that is under 1 per μm, but can still matter in a thick piece, begins at the least direct gap of 4.97 eV.", "Some polarisation reaches 1 per μm at 5.65 eV, and at 6.26 eV all of them do, a spread of 0.61 eV. By axis, it is first reached at 5.65 eV along a, 6.26 eV along b and 5.72 eV along c.", "Up to 12 eV, the mean ε₂, smoothed by 0.1 eV, has a peak of 1.6 at 9.5 eV.", "Spin–orbit coupling, which is left out, narrows the band gap by 0.06 eV, and may move the onsets by as much."]}, "run_times": {"this_property": ["HSE06 single point with band energies (8 atoms, 45 k-points, bands at 5 k-points): 9 s on 16 vCPUs (Intel Xeon).", "r²SCAN single point with independent-particle optics (8 atoms, 144 k-points, 72-point k-mesh for the optics, 54 bands, k·p interpolation between the k-points): 35 s on 4 vCPUs (Intel Xeon).", "r²SCAN single point with independent-particle optics (8 atoms, 144 k-points, 1 k-point for the optics, 14 empty bands): 12 s on 4 vCPUs (Intel Xeon).", "Together these used 5.5 vCPU-minutes."]}}